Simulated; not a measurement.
{"formula": "MoCo2Zn", "space_group": "Fm-3m", "property": "Bader charges", "method": {"name": "r²SCAN, with Bader's analysis of the density", "program": "our DFT code", "known_error": "In our tests on over 100 crystals, our DFT code's and VASP's mean charges of an element differed by 0.01 e in the median, and by about 0.3 e at most, in perchlorates, where our DFT code's match a calculation with all the electrons."}, "notes": ["A Bader charge is not an oxidation state: in a salt it's usually smaller, and in an alloy it also counts how the atoms share the space.", "Our own script averages the atoms' charges, and gives any maximum of the density on a bond between two like atoms of a non-metal or metalloid to those atoms.", "Electrons between the atoms, as in an electride, count as an atom's unless the density has a maximum there.", "The remaining notes are on the crystal's structure and ground state.", "r²SCAN puts the magnetic metals Cr, Fe and Co too low in energy beside many of their compounds, so one that has been made can seem unstable, most of all where that element is among its competing phases.", "r²SCAN can give a metal moments that are too large, or that the real one lacks, and can choose the wrong order."], "caution": "The crystal's structure or ground state is in some doubt; see the notes after the results.", "values": {"mean_charges_e": {"Mo": 0.55, "Co": -0.33, "Zn": 0.1}, "mean_basin_volumes_Å3": {"Mo": 14.1, "Co": 12.0, "Zn": 11.2}}, "structure": {"cell": {"a": 5.821}, "sites": [["Mo", "4a", 0, 0, 0], ["Co", "8c", 0.25, 0.25, 0.25], ["Zn", "4b", 0.5, 0.5, 0.5]], "relaxed_in": "r²SCAN", "starting_structure": "a calculated one from the Alexandria database"}, "ground_state": {"method": "r²SCAN", "program": "our DFT code", "energy_above_hull_meV_per_atom": 70, "magnetic_order": "ferromagnetic"}, "notes_on_the_results": {"notes": ["The remaining notes are on the crystal's structure and ground state.", "The crystal's relaxation moved far from the starting structure.", "The crystal's relaxation began in space group I4/mmm with 4 atoms in the primitive cell, and ended within 0.03 Å of the higher symmetry of space group Fm-3m."]}, "run_times": {"this_property": ["Our DFT code, r²SCAN single point with Bader charges (4 atoms, 16×16×16 k-mesh, spin-polarised): 58 s on 4 vCPUs (Intel Xeon)."]}}